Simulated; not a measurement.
{"formula": "BiScTaO6", "space_group": "P4_2nm", "property": "electric field gradients and quadrupole couplings", "method": {"name": "r²SCAN", "program": "dft", "known_error": "In our tests on 74 crystals, 83 quadrupole couplings of various elements lay typically 10% from the measured ones, and within 25% four times in five, though small ones can be far off."}, "notes": ["The gradients are for atoms at rest. Vzz is the tensor's principal value of largest size. A coupling is the size of eQVzz/h, for the isotope's tabulated quadrupole moment Q (Stone, IAEA, INDC(NDS)-0833, 2021, and for Bi arXiv:2503.19488). A site's number counts its element's sites in the structure's order. The gradients are calculated with harder PAW data than usual, which can change the gradients at elements other than Bi by about a tenth.", "Spin–orbit coupling is left out, which can move the gradients at and beside Bi and Ta. In our tests it moved some heavy elements' by next to nothing, and Bi's in Bi₂Se₃ by over half."], "caution": "Some of these results are doubtful; see the notes after them.", "structure": {"cell": {"a": 4.866, "c": 9.818}, "sites": [["Bi", "2a", 0, 0, 0], ["Sc", "2a", 0, 0, 0.3296], ["Ta", "2a", 0, 0, 0.6664], ["O", "4c", 0.1807, 0.1807, 0.5032], ["O", "4c", 0.1961, 0.1961, 0.811], ["O", "4c", 0.2093, 0.2093, 0.1703]], "relaxed_in": "r²SCAN", "starting_structure": "a calculated one from the Alexandria database"}, "values": {"sites": {"Bi": {"Vzz_1e21_V_per_m2": 9.96, "asymmetry": 0.75, "Vzz_axis": "at right angles to c", "isotope": "209Bi", "quadrupole_coupling_size_MHz": 102, "highest_NQR_line_MHz": 16.2}, "Sc": {"Vzz_1e21_V_per_m2": 2.62, "asymmetry": 0.19, "isotope": "45Sc", "quadrupole_coupling_size_MHz": 14.0, "highest_NQR_line_MHz": 2.98}, "Ta": {"Vzz_1e21_V_per_m2": -13.5, "asymmetry": 0.88, "isotope": "181Ta", "quadrupole_coupling_size_MHz": 1032, "highest_NQR_line_MHz": 203}, "O1": {"Vzz_1e21_V_per_m2": 8.31, "asymmetry": 0.28, "isotope": "17O", "quadrupole_coupling_size_MHz": 5.14, "highest_NQR_line_MHz": 1.52}, "O2": {"Vzz_1e21_V_per_m2": 5.75, "asymmetry": 0.53, "isotope": "17O", "quadrupole_coupling_size_MHz": 3.56, "highest_NQR_line_MHz": 1.02}, "O3": {"Vzz_1e21_V_per_m2": 6.69, "asymmetry": 0.64, "isotope": "17O", "quadrupole_coupling_size_MHz": 4.14, "highest_NQR_line_MHz": 1.16}}}, "ground_state": {"method": "r²SCAN", "program": "dft", "energy_above_hull_meV_per_atom": 89, "magnetic_order": "none"}, "notes_on_the_results": {"notes": ["By Löwdin's projections, Bi's p orbital along the axis of Vzz holds 0.51 electrons, and the two across it 0.53 each on average. These counts move charge from anions to cations, so they compare only between sites with like neighbours, and to about 0.03 electron. In our tests an imbalance of under 0.2 electron followed the gradient poorly.", "At Sc, Ta, O1, O2 and O3, a coarser mesh of k-points may change the gradient by up to a quarter, or by 0.04 × 10²¹ V/m² where it is small.", "Where the asymmetry is near 1, Vzz's sign and axis say little.", "The remaining notes are on the crystal's structure and ground state.", "By the formula's charges, its Bi has a partly filled s shell, so in the real crystal those ions may split into two valences and open a gap. In our tests BaBiO₃, SrBiO₃ and BiO₂ were metals with one Bi site, but had gaps in lower forms with two."]}, "run_times": {"this_property": ["r²SCAN single point with electric field gradients (18 atoms, 784 k-points, 800 eV cutoff): 49 s on 16 vCPUs (AMD EPYC).", "r²SCAN single point with electric field gradients (18 atoms, 384 k-points, 800 eV cutoff): 1.8 min on 4 vCPUs (AMD EPYC).", "r²SCAN single point (18 atoms, 384 k-points): 42 s on 4 vCPUs (AMD EPYC).", "Together these used 23 vCPU-minutes."]}}